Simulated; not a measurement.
{"formula": "MoRh3Ga2", "space_group": "P4/mmm", "property": "Bader charges", "method": {"name": "r²SCAN, with Bader's analysis of the density", "program": "our DFT code", "known_error": "In our tests on over 100 crystals, our DFT code's and VASP's mean charges of an element differed by 0.01 e in the median, and by about 0.3 e at most, in perchlorates, where our DFT code's match a calculation with all the electrons."}, "notes": ["A Bader charge is not an oxidation state: in a salt it's usually smaller, and in an alloy it also counts how the atoms share the space.", "Our own script averages the atoms' charges, and gives any maximum of the density on a bond between two like atoms of a non-metal or metalloid to those atoms.", "Electrons between the atoms, as in an electride, count as an atom's unless the density has a maximum there."], "structure": {"cell": {"a": 2.861, "c": 10.131}, "sites": [["Mo", "1a", 0, 0, 0], ["Rh", "1d", 0.5, 0.5, 0.5], ["Rh", "2h", 0.5, 0.5, 0.1836], ["Ga", "2g", 0, 0, 0.3412]], "relaxed_in": "r²SCAN", "starting_structure": "a calculated one from the Alexandria database"}, "values": {"mean_charges_e": {"Mo": 0.77, "Rh": -0.68, "Ga": 0.64}, "mean_basin_volumes_Å3": {"Mo": 13.9, "Rh": 16.0, "Ga": 10.6}}, "ground_state": {"method": "r²SCAN", "program": "our DFT code", "energy_above_hull_meV_per_atom": 16, "magnetic_order": "none"}, "run_times": {"this_property": ["Our DFT code, r²SCAN single point with Bader charges (6 atoms, 1,014 k-points): 18 s on 4 vCPUs (AMD EPYC)."]}}